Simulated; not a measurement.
{"step": "H2* → 2 H*", "covered_by": "hfac*, 4 in the cell, or 2.2 a nm²", "abbreviations": {"hfac": "hexafluoroacetylacetonate, C5HO2F6"}, "face": "Ir(211)", "about": "Part of a network of reactions for the thermal atomic layer deposition of Ir on itself. The slab was cut from the crystal at rev-vdW-DF2's lattice (a = 3.859 Å), and is 8.5 Å thick, with its lowest 50% of atoms held. It has (111) terraces three atoms wide, between (100) steps. In rev-vdW-DF2's tests of this slab with Cl, CO and an adatom, a finer k-mesh than the energies' moved an energy of adsorption by up to 0.008 eV (0.4%), a wider cell (where the site was the same) by 0.009 eV (0.5%), and more held layers by 0.02 eV (1.2%), where the percentages are of those energies' mean size.", "method": "Plane-wave PAW DFT in our DFT code. rev-vdW-DF2 made the structures and vibrations, from starts that learned potentials proposed, and r²SCAN+rVV10, optB88-vdW and RPBE are single points on those structures. optB88-vdW is close kin to rev-vdW-DF2, so their agreement shows little. RPBE has no dispersion, so it binds large fragments too weakly, to the slab and to each other. A star marks what is adsorbed. Energies are electronic, with no zero-point energy unless they say so. PET-MAD ran with D3 dispersion. The slab is Ir120, with its lowest 60 atoms held, in a cell of 1.82 nm² by 27.5 Å, with a dipole correction. Its k-mesh is 2×2 shifted for structures and 2×2 shifted for energies, which are extrapolated from a Gaussian smearing of 0.2 eV. Each energy had a search for lower electronic states. rev-vdW-DF2's also tested for a magnet, and the other methods have spin only where it found one. In a bond or a structure the slab's atoms are marked (s) and the layer's (l), and z is from the slab's highest atom under the layer alone. Atoms count as bonded within 1.22 times the sum of their covalent radii plus 0.1 Å, and hollows of different stacking aren't told apart. Wavenumbers are with the slab held still, so by the reduced mass the stretch of a bond to one of its atoms is too low, by up to about half where that atom is much the lighter. The layer is held still too, so the stretch of a heavy atom's bond to one of its light atoms can be several times too low. The layer's copies are spectators, and whatever the equation names is added to them. Every structure has that same count, which stay whole on the slab but are arranged anew, and its energy is taken against the layer alone, as its own search arranged it, which needn't be the lowest way. What is added can squeeze the spectators into the rest of a small cell, which can cost more than on a wide face at this coverage. Only a metal atom that is added, bare or in a complex, may bond to spectators, and not if one of its ligands is their like. Any other bond to one counts as another species, and so as another step. Whether such a layer would form, or last at a process's temperature, isn't tested here. Each reactant and product is at its lowest found, in a cell of its own with the whole layer. But H2* was sought by landing the free molecule, so a lower form may lie behind a barrier. A path may pass through such a form, and the values still count from the given one.", "the_layer_alone_in_rev-vdW-DF2": {"copies_by_their_bonds": {"C to 1 Ir (×2); O to 1 Ir (×2)": 3, "C to 1 Ir (×2); O to 1 Ir": 1}}, "search": "The learned potential PET-MAD began 18 scans and 40 guesses with the bonds half made, tried tops in 64 further arrangements of the spectators, and refined the lowest. DFT tried 1 of its lowest paths, and a lower one may exist. Moves between sites, of the spectators too, are taken to be faster than the step.", "known_errors": ["Against 15 barriers of small molecules on Ru, Rh, Ir and NiAl, derived from measurements (three are those of functionals that match molecular beams, one of them RPBE), the mean absolute error was 0.41 eV (46% of the mean size) in rev-vdW-DF2, 0.50 (55%) in r²SCAN+rVV10, 0.35 (39%) in optB88-vdW and 0.16 (18%) in RPBE. On average rev-vdW-DF2 put the 7 from the gas 0.56 eV (77%) too low, the 5 splittings on the surface 0.29 eV (31%) too low and the 3 recombinations 0.28 eV (22%) too high. In rev-vdW-DF2, 29 differences between them of over 0.2 eV (0.87 on average) were 58% off, and 86% had the right sign. So rev-vdW-DF2 missed our pass mark (0.2 eV and 25%, with differences under 50% off and 85% right in sign). RPBE met it. Trends between faces are barely tested. No measured case had a halogen, a precursor or a large ligand, or was on Mo or a silicide.", "That check is of clean faces. Among spectators only two values were checked, water's binding among O on Ru and CO's barrier to burning among O on Rh (with 0.44 of a layer, against the measured 0.5), and the mean absolute error was 0.18 eV (20% of the mean size) in rev-vdW-DF2, 0.33 (37%) in r²SCAN+rVV10, 0.18 (21%) in optB88-vdW and 0.27 (30%) in RPBE. These are too few for a pass.", "A lower arrangement may exist. A fragment that is no step's reactant has seldom had such a start.", "Of 161 random states and tops on covered faces, a search twice as long from another seed found one lower by over 0.1 eV for 29 (18%), by 1.12 eV at most, and only a higher one for 25. It found one for 1 of the 2 that had none.", "In 14 random cases with no spin in the narrower cells, VASP's r²SCAN+rVV10 gave the saddles' heights over their two ends within 0.008 eV of this program's on average (1.0% of their mean size), and 0.04 eV at worst."], "outcome": "The top is a saddle that was converged on DFT's forces, with a negative curvature along its mode. DFT relaxations from its two sides gave the structures before and after it. Those could stop at 0.05 eV/Å, so either may be a shelf and no true minimum. The saddle's mode hardly changes the reacting H–H distance, so it's mainly another motion, such as a turn, a slide or an approach to the slab.", "top_above_the_reactants_eV": {"covered": {"rev-vdW-DF2": 0.06, "r²SCAN+rVV10": 0.02, "optB88-vdW": 0.07, "RPBE": 0.18, "range": "0.16 eV, of values near zero (0.05 eV without RPBE)"}}, "top_above_the_free_molecule_eV": {"covered": {"rev-vdW-DF2": -0.24, "r²SCAN+rVV10": -0.4, "optB88-vdW": -0.23, "RPBE": 0.25, "range": "0.65 eV, 232% of their mean size (0.17 eV without RPBE)", "signs": "differ, but only by RPBE's"}, "clean": {"rev-vdW-DF2": 0.04, "r²SCAN+rVV10": -0.03, "optB88-vdW": 0.04, "RPBE": 0.24}}, "top_above_the_products_eV": {"covered": {"rev-vdW-DF2": 0.91, "r²SCAN+rVV10": 1.06, "optB88-vdW": 0.81, "RPBE": 1.03, "range": "0.25 eV, 26% of their mean size (0.25 eV without RPBE)"}, "clean": {"rev-vdW-DF2": 1.58, "r²SCAN+rVV10": 1.8, "optB88-vdW": 1.47, "RPBE": 1.54}}, "reaction_energy_eV": {"covered": {"rev-vdW-DF2": -0.85, "r²SCAN+rVV10": -1.04, "optB88-vdW": -0.74, "RPBE": -0.85, "range": "0.30 eV, 34% of their mean size (0.30 eV without RPBE)", "signs": "agree"}}, "rise_of_the_top_from_the_clean_face_eV": {"rev-vdW-DF2": -0.28, "r²SCAN+rVV10": -0.37, "optB88-vdW": -0.27, "RPBE": 0.0, "range": "0.37 eV, 161% of their mean size (0.10 eV without RPBE)", "signs": "too near zero to tell"}, "rates": {"about": "By transition-state theory, at kT/h over the highest in free energy of the top and the two sides, with no tunnelling, diffusion or count of equivalent paths. Where two fragments meet, a constant is per site, and is to be multiplied by both coverages. The adsorbate's atoms vibrate harmonically on a rigid slab, with imaginary modes and those under 50 cm⁻¹ raised to that, which understates the entropy of what is loosely bound. They leave out the layer's own vibrations and the entropy of its arrangements.", "°C": [200, 300, 400], "forward": {"rev-vdW-DF2_zero_point_change_to_the_top_eV": -0.03, "rev-vdW-DF2_prefactor_over_the_top_at_300_°C_per_s": "7.1e+12", "log10_rate_constant_per_s": {"rev-vdW-DF2": [12.5, 12.5, 12.6], "r²SCAN+rVV10": [12.9, 12.9, 13.0], "optB88-vdW": [12.3, 12.5, 12.5], "RPBE": [11.2, 11.5, 11.8], "range": [1.7, 1.4, 1.2], "range_without_RPBE": [0.6, 0.4, 0.5]}}, "backward": {"rev-vdW-DF2_zero_point_change_to_the_top_eV": -0.04, "rev-vdW-DF2_prefactor_over_the_top_at_300_°C_per_s": "7.9e+13", "log10_rate_constant_per_s": {"rev-vdW-DF2": [4.4, 6.2, 7.5], "r²SCAN+rVV10": [2.8, 4.9, 6.4], "optB88-vdW": [5.4, 7.1, 8.2], "RPBE": [3.2, 5.2, 6.6], "range": [2.6, 2.2, 1.8], "range_without_RPBE": [2.6, 2.2, 1.8]}}, "from_the_gas": {"about": "Of an ideal gas that is trapped at every collision, and then either leaves or takes this step, on 15 sites a nm². It assumes a free way to where the path begins, which may be a ready hole in the layer, so the real chance may be orders of magnitude lower.", "collisions_per_site_and_s_at_10_Pa": [57000.0, 52000.0, 48000.0], "log10_chance_per_collision_if_the_way_in_is_free": {"rev-vdW-DF2": [0.0, 0.0, -0.1], "r²SCAN+rVV10": [0.0, 0.0, 0.0], "optB88-vdW": [0.0, -0.1, -0.1], "RPBE": [-3.9, -3.3, -2.8], "range": [3.9, 3.3, 2.8], "range_without_RPBE": [0.0, 0.1, 0.1]}}}, "in_rev-vdW-DF2": {"apart": {"H2*": "no bond to the slab", "H*": "H to 2 Ir"}, "along_the_path": {"before": {"eV_against_the_top_on_the_structures_mesh": -0.06, "parting_H1–H2_Å": 0.76, "bonded": "no bond to the slab"}, "top": {"eV_against_the_top_on_the_structures_mesh": 0.0, "parting_H1–H2_Å": 0.77, "bonded": "no bond to the slab"}, "after": {"eV_against_the_top_on_the_structures_mesh": -0.63, "parting_H1–H2_Å": 1.93, "bonded": "H to 1 Ir; H to 2 Ir"}}, "at_the_top": {"bonds_to_the_slab_Å": "none, and the nearest contact is 2.35 Å", "own_bonds_Å": {"H1–H2": 0.77}, "bader_charge_e": 0.02, "bader_charges_e": {"H1": 0.01, "H2": 0.0}, "work_function_eV": {"the_layer_alone": 5.96, "with_it": 5.81}, "wavenumbers_cm-1": "226i 179 265 306 360 4018", "to_the_nearest_spectators_Å": ["H1–F(l) 2.46", "H2–F(l) 2.80", "H1–C(l) 2.96"], "structure_Å": "H1 0.00 0.00 1.52; H2 0.30 -0.69 1.35; F(l) -0.70 1.38 3.43; F(l) 0.35 -2.89 3.07; C(l) 2.39 1.67 2.00"}}, "notes": ["Some of the clean face's values are from a cell of another width.", "On the clean face, the saddle's mode hardly changes the reacting H–H distance, so it's mainly another motion, such as a turn, a slide or an approach to the slab."], "doubts": ["The barrier to getting through the layer from the gas has no estimate here, and may be what limits this step.", "Some of these results are doubtful; see the notes after them."], "notes_on_the_results": {"doubts": ["On PET-MAD 14 of 56 starts of H2* broke up, so it may split where it reaches the slab, as most of those starts put it in a ready hole in the layer. Its state is only the lowest that stayed whole."]}, "run_times": ["a search for a fragment's layers with the learned potential PET-MAD (218 atoms): 7,757 s on 16 vCPUs (AMD EPYC).", "anneals by molecular dynamics, and relaxations with a learned potential, and not DFT (176 atoms): 145 s on one shared H100.", "relaxations with a learned potential, and not DFT (176 atoms): 4 s on one shared H100.", "rev-vdW-DF2 relaxation of a slab in our DFT code, 4 runs (176 atoms): 514 to 1,284 s each on 16 vCPUs (AMD EPYC).", "rev-vdW-DF2 single point on a slab in our DFT code, with a search for lower electronic states, 4 runs (176 to 178 atoms): 123 to 1,921 s each on 16 vCPUs (AMD EPYC, Intel Xeon).", "a search for a fragment's poses with the learned potential PET-MAD (122 atoms): 395 s on 16 vCPUs (AMD EPYC).", "a search for a step's saddles with the learned potential PET-MAD, 2 runs (122 to 178 atoms): 1,055 to 3,154 s each on 16 vCPUs (AMD EPYC, Intel Xeon).", "a search for a fragment's poses among spectators with the learned potential PET-MAD (178 atoms): 852 s on 16 vCPUs (Intel Xeon).", "rev-vdW-DF2 search for a saddle and its ends in our DFT code, with the learned potential PET-MAD choosing the steps (178 atoms): 3,725 s on 16 vCPUs (Intel Xeon).", "r²SCAN+rVV10 single point on a slab in our DFT code, with a search for lower electronic states, 2 runs (176 to 178 atoms): 419 to 525 s each on 16 vCPUs (AMD EPYC, Intel Xeon).", "optB88-vdW single point on a slab in our DFT code, with a search for lower electronic states, 2 runs (176 to 178 atoms): 167 to 230 s each on 16 vCPUs (AMD EPYC, Intel Xeon).", "RPBE single point on a slab in our DFT code, with a search for lower electronic states, 2 runs (176 to 178 atoms): 89 to 320 s each on 16 vCPUs (AMD EPYC, Intel Xeon).", "rev-vdW-DF2 force constants of an adsorbate by finite differences in our DFT code (178 atoms): 617 s on 16 vCPUs (AMD EPYC)."]}